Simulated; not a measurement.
{"formula": "CaLa3Ru", "space_group": "Pm-3m", "property": "plasma frequency and Fermi velocity", "method": {"name": "r²SCAN", "program": "The DFT code and BoltzTraP2 26.3.1", "known_error": "In our tests on 28 metals, its plasma frequencies missed the measured ones by 13% in the median and were mostly too high, most of all in the magnets Fe and FeSn, at 1.7 and 2.6 times the measured."}, "notes": ["BoltzTraP2 interpolated the bands from 330 irreducible k-points. The sums over the Fermi surface are at 300 K, without spin–orbit coupling. The plasma frequency is Drude's, unscreened. All electrons are taken to have one mean free path λ, which isn't calculated. Correlations that make electrons heavier are left out."], "structure": {"cell": {"a": 5.656}, "sites": [["Ca", "1a", 0, 0, 0], ["La", "3c", 0, 0.5, 0.5], ["Ru", "1b", 0.5, 0.5, 0.5]], "relaxed_in": "r²SCAN", "starting_structure": "a calculated one from the Open Quantum Materials Database"}, "values": {"plasma_frequency_eV": 2.88, "rms_fermi_velocity_1e5_m_per_s": 3.82, "resistivity_times_mean_free_path_1e-16_ohm_m2": 24.5}, "ground_state": {"method": "r²SCAN", "program": "dft", "energy_above_hull_meV_per_atom": 37, "magnetic_order": "none"}, "notes_on_the_results": {"notes": ["On their own k-mesh, these sums have 0.79 states per eV and atom at the Fermi level."]}, "run_times": {"this_property": ["r²SCAN single point with band energies, 3 runs (5 atoms, 256 k-points): from 11 s (bands at 28 k-points) to 16 s (bands at 140 k-points) on 4 vCPUs (AMD EPYC), summing to 42 s.", "r²SCAN single point with band energies, 4 runs (5 atoms, 256 k-points): from 9 s (bands at 330 k-points) to 10 s (bands at 320 k-points) on 16 vCPUs (AMD EPYC), summing to 39 s.", "BoltzTraP2, band interpolation and Boltzmann transport, 4 runs (5 atoms, 6 bands): from 3 s (28 irreducible k-points) to 5 s (330 irreducible k-points) on 4 vCPUs (AMD EPYC), summing to 14 s.", "Together these used 14 vCPU-minutes."]}}